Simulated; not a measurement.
{"formula": "MgInGaS4", "space_group": "Imma", "property": "relaxed structure and formation energy", "method": {"name": "r²SCAN", "program": "dft", "known_error": "On compounds other than oxides and halides in our tests, it missed measured formation enthalpies by 0.06 eV per atom and volumes by 1.6% on average. Its competing phases and elements may have used any of our builds. Put on one zero, their energies agreed within 0.13 meV per atom in nine of ten, but about one magnetic run in fifty ended in another state."}, "notes": ["A learned potential took the relaxation's first steps, and DFT finished it. No distortion of lower symmetry was looked for, except any that an order of spins or orbitals brings, so the crystal may be unstable against one.", "The hull is built from a list of measured and predicted phases of these elements, in the same method. Most of those were relaxed by a learned potential and then loosely by DFT, which in a few left the potential's cell as it was.", "A label such as S1 counts that element's sites, in the structure's order.", "Our list of phases has no other structure of this formula, so none was compared.", "The gap in r²SCAN is typically 20 to 30% too narrow, by our tests."], "values": {"formation_energy_eV_per_atom": -1.029, "energy_above_hull_meV_per_atom": 36, "cohesive_energy_eV_per_atom": 3.71, "band_gap_eV": 1.33, "gap_is_direct": false, "least_direct_gap_eV": 1.34, "density_g_per_cm3": 3.89, "volume_Å3_per_atom": 20.54, "magnetic_order": "none", "dimensions_of_bonding": 3, "is_polar": false, "nearest_neighbours_Å": {"Ga–S": 2.3, "Mg–S": 2.57, "In–S": 2.6}, "neighbours": {"Mg": "6 S at 2.57 Å [MgS₆ octahedron]", "In": "6 S (2 at 2.60 and 4 at 2.62 Å) [InS₆ octahedron]", "Ga": "4 S (2 at 2.30 and 2 at 2.35 Å) [GaS₄ tetrahedron, angles 104 to 115°]", "S1": "1 Ga at 2.30 Å, 2 Mg at 2.57 Å and 1 In at 2.60 Å", "S2": "1 Ga at 2.35 Å, 1 Mg at 2.57 Å and 2 In at 2.62 Å"}, "shortest_distances_of_other_pairs_Å": {"Mg–Mg": 3.69, "Mg–In": 3.7, "In–In": 3.73}, "lowest_mixture_of_other_formulas": [{"formula": "MgGa2S4", "space_group": "C2/c", "share_of_atoms": 0.5, "formation_energy_eV_per_atom": -1.083, "structure_is_from": "the Materials Project"}, {"formula": "MgIn2S4", "space_group": "Fd-3m", "share_of_atoms": 0.5, "formation_energy_eV_per_atom": -1.046, "structure_is_from": "the Materials Project"}], "energy_above_that_mixture_meV_per_atom": 36}, "structure": {"cell": {"a": 7.375, "b": 7.459, "c": 10.457}, "sites": [["Mg", "4c", 0.25, 0.25, 0.25], ["In", "4a", 0, 0, 0], ["Ga", "4e", 0, 0.25, 0.6342], ["S", "8h", 0, 0.0101, 0.2484], ["S", "8i", 0.2492, 0.25, 0.0039]], "relaxed_in": "r²SCAN", "before_relaxation": {"source": "a calculated one from the Alexandria database", "space_group": "Imma", "cell": {"a": 7.44, "b": 7.515, "c": 10.539}, "sites": [["Mg", "4c", 0.25, 0.25, 0.25], ["In", "4a", 0, 0, 0], ["Ga", "4e", 0, 0.25, 0.6342], ["S", "8h", 0, 0.0114, 0.2484], ["S", "8i", 0.2491, 0.25, 0.0048]]}}, "notes_on_the_results": {"notes": ["Through its 6 S, Mg shares edges with 2 Mg and 4 In, and corners with 6 Ga. Through its 6 S, In shares edges with 4 Mg and 2 In, and corners with 6 Ga. Through its 4 S, Ga shares corners with 6 Mg and 6 In.", "The formation energy is relative to hcp Mg, tetragonal In, α-Ga and orthorhombic S₈.", "No moments survive from a start with parallel spins.", "The band gap is indirect, from a point near k = (0, 0.33, 0) to Γ. At their nearest, the two edges' k-points lie 0.28 Å⁻¹ apart. The least direct gap lies at Γ. Here k is in the reciprocal axes of the conventional cell."]}, "run_times": {"relaxation_and_ground_state": ["The learned potential PET-MAD, first guess at the structure, which DFT may not use (14 atoms): 14 s on 4 vCPUs (AMD EPYC).", "r²SCAN single point, 2 runs (14 atoms): 11 s (3×3×3 k-mesh, spin-polarised) and 11 s (5×5×5 k-mesh) on 4 vCPUs (AMD EPYC).", "r²SCAN relaxation (14 atoms, 3×3×3 k-mesh, 5 steps): 14 s on 4 vCPUs (AMD EPYC).", "r²SCAN single point with band energies (14 atoms, 3×3×3 k-mesh, bands at 55 k-points): 8 s on 16 vCPUs (AMD EPYC).", "r²SCAN single point with band energies, 2 runs (14 atoms, 3×3×3 k-mesh): 7 s (bands at 7 k-points) and 9 s (bands at 32 k-points) on 4 vCPUs (AMD EPYC).", "Together these used 6.5 vCPU-minutes."]}}